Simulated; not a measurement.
{"formula": "BaY2Te4", "space_group": "Pnma", "property": "point defect", "of": {"defect": "Ba vacancy"}, "method": {"name": "HSE06 supercell at one k-point, with the atoms held where r²SCAN+rVV10 left them after a search in PBEsol, and corrected for its size", "program": "VASP 6.6.1, with our DFT code for the band gap and the permittivities, and pydefect 0.10.1 for the correction", "known_error": "This sort of defect wasn't checked systematically, but donors' levels deeper than 0.1 eV were 0.3 eV from measured ones on average, and anion vacancies' 0.5 eV; it binds localised holes less deeply than our study in r²SCAN, by up to 2 eV in the widest gaps."}, "notes": ["Charges from +2 to −2 were calculated, in a supercell of 84 atoms whose images lie 13.4 Å apart. There, at one mean-value k-point, away from Γ, VASP relaxed 33 defect structures with PBEsol, and then, with r²SCAN+rVV10, the best at each charge that the defect held. A relaxation stops, often at its first step in the second functional, once it is predicted to gain under 4 meV more in the first or 8 meV in the second, and that gain is counted. One that runs out of steps may have up to 50 meV left. The size correction (after Kumagai and Oba) uses a static permittivity of 14.2 to 15.8 by axis.", "At a charge of 0 or above, the vacancy's holes can bond the anions around it in many ways. So further starting structures brought those anions together, or moved one towards the empty site. The most promising new structures, if any, were also relaxed in r²SCAN+rVV10, and count where it finds them clearly lower. A still lower one isn't ruled out.", "Only the nearest neighbours are listed, so longer bonds may be left out.", "A shallow level's depth isn't the hybrid's own, since the model takes its mass and permittivity from the study in r²SCAN.", "The remaining notes are on the crystal's structure and ground state.", "Without spin–orbit coupling, a narrow gap in r²SCAN+rVV10 of a compound of Sb, Te, Hg or Tl can be too wide as well as too narrow.", "With spin–orbit coupling a gap in r²SCAN+rVV10 is usually too narrow, so it needn't be nearer the real one than the gap without."], "caution": "Some of these results are doubtful; see the notes after them.", "structure": {"cell": {"a": 13.708, "b": 4.458, "c": 16.193}, "sites": [["Ba", "4c", 0.2385, 0.25, 0.1695], ["Y", "4c", 0.059, 0.25, 0.3906], ["Y", "4c", 0.0815, 0.25, 0.9036], ["Te", "4c", 0.0914, 0.25, 0.5765], ["Te", "4c", 0.2956, 0.25, 0.8387], ["Te", "4c", 0.3723, 0.25, 0.5292], ["Te", "4c", 0.4726, 0.25, 0.284]], "relaxed_in": "r²SCAN+rVV10", "starting_structure": "a measured one from the Crystallography Open Database"}, "values": {"host_band_gap_eV": 1.41, "stable_charges": [0, -1, -2], "transition_levels": [{"charges": "0/-1", "above_valence_band_eV": null, "below_conduction_band_eV": null}, {"charges": "-1/-2", "above_valence_band_eV": 0.13, "below_conduction_band_eV": 1.28, "kind": "shallow acceptor"}]}, "ground_state": {"method": "r²SCAN+rVV10", "program": "our DFT code", "energy_above_hull_meV_per_atom": 0, "magnetic_order": "none"}, "notes_on_the_results": {"notes": ["VASP then ran HSE06 on three of the defect's structures and on the perfect cell, with the atoms held. Those are the states that were stable in r²SCAN or might become so, and the hybrid hasn't tested any other charge. The valence-band top is the perfect cell's highest level, moved by r²SCAN's step from its k-point to the true top, and the gap of 1.4 eV is HSE06's by our DFT code. These values leave out spin–orbit coupling, which narrows the ground state's gap by 0.20 eV.", "A carrier that is widely spread in r²SCAN isn't shown to be localised in the hybrid. In so small a cell its exchange with itself and the size correction then make its level too deep, so that isn't settled. In our tests such acceptors came out 0.15 to 0.35 eV deeper than measured.", "As the Fermi level rises through the gap, the defect's charge goes from 0 to −1, then −2. (0/−1) isn't settled, and came out 0.11 eV above the valence-band top and 1.30 eV below the conduction-band bottom. (−1/−2) is shallow: no deeper state of its hole was found, and a hydrogen-like model with a calculated band mass of 0.52 free-electron masses binds it by roughly 0.13 eV. No positive state was found to be stable in the gap.", "Counting from the valence-band top, the study from r²SCAN+rVV10's energies, in the same gap, has (0/−1) not settled; (−1/−2) at 0.14 eV. That study's energy at a charge of −1 isn't plain r²SCAN's, whose self-interaction tends to spread a carrier. The trapped hole's energy is taken from its orbital, as calculated in the same structure without that carrier.", "At a charge of −2, its 8 nearest Te (at first 3.53 to 3.72 Å away) move about 0.05 Å outwards. At a charge of 0, one Te atom nearby moves 1.2 Å towards the site, and then has 1 Te at 2.84 Å and 2 Y at 3.14 to 3.28 Å.", "The remaining notes are on the crystal's structure and ground state.", "The ground state's band edges weren't searched for again with spin–orbit coupling, so its gap with that may be too wide."]}, "run_times": {"this_property": ["Our DFT code, r²SCAN single point (28 atoms, 12 k-points): 37 s on 4 vCPUs (AMD EPYC).", "Our DFT code, r²SCAN single point (28 atoms, 60 k-points): 29 s on 16 vCPUs (AMD EPYC).", "Our DFT code, r²SCAN single point with band energies, 2 runs (28 atoms, 12 k-points): 16 s (bands at 7 k-points) and 62 s (bands at 76 k-points) on 16 vCPUs (AMD EPYC).", "Our DFT code, HSE06 single point with band energies (28 atoms, 6 k-points, bands at 2 k-points): 6.2 min on 32 vCPUs (Intel Xeon).", "Our DFT code, r²SCAN single point with band energies (28 atoms, 24 k-points, bands at 4 k-points): 62 s on 4 vCPUs (Intel Xeon Platinum 8259CL).", "Our DFT code, r²SCAN DFPT Γ-point phonons, permittivity and Born charges with their ground state (28 atoms, 24 k-points, further k-points of its own for the field's response): 13 s on one H100 GPU.", "pydefect, finite-size charge corrections, 31 runs: 2 to 5 s each on 4 vCPUs (AMD EPYC), summing to 90 s.", "Its runs, timed or not, include those on the perfect crystal, and the semilocal search for the defect's structures."]}}